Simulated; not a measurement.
{"formula": "SrZrRuO6", "space_group": "P-31c", "property": "Mössbauer parameters", "of": {"nucleus": "99Ru"}, "method": {"name": "r²SCAN", "program": "dft", "known_error": "In our tests its isomer shifts missed 11 measured ones by 0.06 mm/s on average, of a range of 1.9."}, "notes": ["The parameters are for atoms at rest. Velocities are for the γ ray of 89.4 keV. The coupling is eQVzz, for the excited level's tabulated quadrupole moment Q of +231 mb (Stone, IAEA, INDC(NDS)-0833, 2021).", "The hyperfine field rests on the calculated magnetic order, leaves out its orbital and dipolar parts, which can be as large, and isn't given as a value. In our tests on two oxides, with parallel spins, it was 0.9 and 2.9 times the measured one.", "The isomer shift is against Ru metal, from the density at the nucleus by a straight line that is fitted to the measured shifts of 11 sites. Four of those are complex ions, which we calculated in salts of our own choice. We haven't compared this nucleus's calculated couplings with measured ones.", "The gradients are those of the magnetic state, whose order, uneven filling of the orbitals or slight distortion can give a site a gradient or an asymmetry that the structure's symmetry forbids.", "The gradient at Ru depends on how its open d shell is filled, which spin–orbit coupling, left out here, can change. In our tests on four salts of Fe with nearly degenerate d orbitals, the splittings were mostly 1.6 to 3 times too large.", "The remaining notes are on the crystal's structure and ground state.", "Without a U, r²SCAN can turn an insulating oxide or halide with moments into a metal.", "r²SCAN can give a metal moments that are too large, or that the real one lacks, and can choose the wrong order."], "caution": "The crystal's structure or ground state is in some doubt; see the notes after the results.", "values": {"sites": {"Ru": {"isomer_shift_mm_per_s": 0.28, "quadrupole_coupling_mm_per_s": -0.25, "Vzz_1e21_V_per_m2": -3.22, "asymmetry": 0, "Vzz_axis": "along c", "contact_hyperfine_field_T": null}}}, "structure": {"cell": {"a": 5.341, "c": 10.542}, "sites": [["Sr", "2b", 0, 0, 0], ["Zr", "2c", "1/3", "2/3", 0.25], ["Ru", "2d", "2/3", "1/3", 0.25], ["O", "12i", 0.024, 0.386, 0.6471]], "relaxed_in": "r²SCAN", "starting_structure": "a calculated one from the Alexandria database"}, "ground_state": {"method": "r²SCAN", "program": "dft", "energy_above_hull_meV_per_atom": 115, "magnetic_order": "ferromagnetic"}, "notes_on_the_results": {"notes": ["At Ru the calculation gives a contact hyperfine field of −37.2 T, counted as positive along the crystal's net spin moment.", "By Löwdin's projections, Ru's d orbitals hold 5.87 electrons, and dxy + dx²−y² − (dxz + dyz)/2 − dz² is −0.04, with z along the axis of Vzz. These counts move charge from anions to cations, so they compare only between sites with like neighbours, and to about 0.03 electron. A positive imbalance makes Vzz more positive, but uneven p orbitals, which aren't counted, often outweigh it.", "The remaining notes are on the crystal's structure and ground state.", "The Ru ions lie on a symmetry axis and, by a rough count from the net moment, may have their d level partly filled. Uniform strains that split it led to no clearly lower state, but no run started from a Jahn–Teller distortion that alternates from ion to ion. So r²SCAN could have missed a gap that needs such a distortion, or an order of the orbitals or charges.", "The ground state leaves out spin–orbit coupling, which is strong on Ru, and can change or remove the moments, and with them the order and any gap."]}, "run_times": {"this_property": ["r²SCAN single point with electric field gradients, 2 runs (18 atoms, spin-polarised): 28 s (405 k-points) and 48 s (726 k-points) on 16 vCPUs (AMD EPYC).", "r²SCAN single point (18 atoms, 600 k-points, spin-polarised): 39 s on 16 vCPUs (AMD EPYC).", "Together these used 31 vCPU-minutes."]}}